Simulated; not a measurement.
{"formula": "Ca2IrPt3Ga4", "space_group": "P-4m2", "property": "Mössbauer parameters", "of": {"nucleus": "193Ir"}, "method": {"name": "r²SCAN", "program": "dft", "known_error": "These runs use's own PAW data, which differ from the ground state's."}, "notes": ["Spin–orbit coupling is left out, which can move the gradients at and beside Ir and Pt. In our tests it moved some heavy elements' by next to nothing, and Bi's in Bi₂Se₃ by over half."], "values": {"sites": {"Ir": {"isomer_shift_mm_per_s": -0.34, "quadrupole_splitting_mm_per_s": 2.56, "Vzz_1e21_V_per_m2": 16.6, "asymmetry": 0, "Vzz_axis": "along c"}}}, "structure": {"cell": {"a": 4.212, "c": 10.437}, "sites": [["Ca", "2g", 0, 0.5, 0.2415], ["Ir", "1a", 0, 0, 0], ["Pt", "1b", 0.5, 0.5, 0], ["Pt", "2g", 0, 0.5, 0.6345], ["Ga", "1c", 0.5, 0.5, 0.5], ["Ga", "1d", 0, 0, 0.5], ["Ga", "2g", 0, 0.5, 0.8722]], "relaxed_in": "r²SCAN", "starting_structure": "a calculated one from the Alexandria database"}, "ground_state": {"method": "r²SCAN", "program": "dft", "energy_above_hull_meV_per_atom": 0, "magnetic_order": "none"}, "notes_on_the_results": {"notes": ["The parameters are for atoms at rest. Velocities are for the γ ray of 73 keV. The splitting has the sign of eQVzz, for the ground level's tabulated quadrupole moment Q of +751 mb (Stone, IAEA, INDC(NDS)-0833, 2021).", "By Löwdin's projections in the DFT code, Ir's d orbitals hold 8.16 electrons, and dxy + dx²−y² − (dxz + dyz)/2 − dz² is −0.19, with z along the axis of Vzz. These counts move charge from anions to cations, so they compare only between sites with like neighbours, and to about 0.03 electron. A positive imbalance makes Vzz more positive, but uneven p orbitals, which aren't counted, often outweigh it.", "The isomer shift is against Ir metal, from the density at the nucleus by a straight line that is fitted to the measured shifts of 7 sites. So few sites make the known error itself unsure, and five of them are complex ions, which we calculated in salts of our own choice."]}, "run_times": {"this_property": ["r²SCAN single point with electric field gradients (10 atoms, 2,250 k-points): 3.1 min on 4 vCPUs (Intel Xeon).", "r²SCAN single point with electric field gradients on a coarser k-mesh as a check (10 atoms, 968 k-points): 29 s on 4 vCPUs (Intel Xeon).", "r²SCAN single point (10 atoms, 486 k-points): 42 s on 4 vCPUs (AMD EPYC).", "Together these used 17 vCPU-minutes."]}}